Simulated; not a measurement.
{"formula": "Ba3InAl2O8", "space_group": "C2/m", "property": "effective masses", "method": {"name": "r²SCAN without spin–orbit coupling or phonons, as the bare bands' conductivity masses, averaged over each edge's carriers at 300 K", "program": "The DFT code and BoltzTraP2 26.3.1"}, "notes": ["A carrier's mass is the harmonic mean over directions.", "The distance to the next band is the least at one k-point, among the states within 0.1 eV of the edge.", "A density-of-states mass is that of one band with both spins which would hold as many carriers.", "Spin–orbit coupling on its heavy atoms can change the masses markedly.", "The moments are held in their order, which a real crystal may have lost at 300 K. Another order, even of nearly the same energy, can halve or double a heavy mass.", "Values are capped at 50 mₑ. A heavier mass is only rough, and the interpolation's noise can make it far too light.", "Coordinates of k are in the reciprocal axes of the conventional cell.", "The remaining notes are on the crystal's structure and ground state.", "Where the moments lie on non-metals, the gap in r²SCAN can be far narrower than a hybrid functional's.", "r²SCAN can choose the wrong magnetic order, or give one to a crystal that really has none."], "caution": "Some of these results are doubtful; see the notes after them.", "structure": {"cell": {"a": 10.044, "b": 5.758, "c": 7.405, "beta": 93.69}, "sites": [["Ba", "2a", 0, 0, 0], ["Ba", "4i", 0.3322, 0, 0.3339], ["In", "2c", 0, 0, 0.5], ["Al", "4i", 0.3415, 0, 0.7649], ["O", "4i", 0.1683, 0, 0.7114], ["O", "4i", 0.3811, 0, 0], ["O", "8j", 0.0915, 0.2537, 0.3353]], "relaxed_in": "r²SCAN", "starting_structure": "a calculated one from the Alexandria database"}, "values": {"electron_mass_mₑ": 7.0, "electron_masses_by_direction_mₑ": {"along a": 4.0, "along b": 6.2, "normal to the ab plane": "over 50"}, "electron_density_of_states_mass_mₑ": 5.6, "effective_density_of_conduction_states_at_300_K_per_cm3": 3.3e+20, "conduction_bottom_at": "near k = (0.93, 0, −0.26)", "distance_to_the_next_conduction_band_of_its_spin_eV": 3.9, "distance_to_the_conduction_bottom_of_the_other_spin_eV": 3.14, "hole_mass_mₑ": 2.9, "hole_masses_by_direction_mₑ": {"at 15° from the normal to the bc plane": 1.9, "along b": 3.5, "at 15° from c": 4.4}, "hole_density_of_states_mass_mₑ": 4.8, "effective_density_of_valence_states_at_300_K_per_cm3": 2.7e+20, "valence_top_at": "Γ", "distance_to_the_next_valence_band_of_its_spin_eV": 0.0, "distance_to_the_valence_top_of_the_other_spin_eV": 0.03}, "ground_state": {"method": "r²SCAN", "program": "dft", "energy_above_hull_meV_per_atom": 70, "magnetic_order": "ferromagnetic", "kind_of_order_is_decided_in_this_method": false}, "notes_on_the_results": {"notes": ["Electrons, whose edge lies at a point near k = (0.93, 0, −0.26): 4.01 mₑ along a, 6.15 along b and 69 normal to the ab plane, with a harmonic mean of 7.03. Their density-of-states mass, that of one band with both spins which would hold as many carriers as all their valleys do, is 5.62 mₑ. At the edge's own wavevector, the next band of its spin lies 4.72 eV higher. Among the states within 0.1 eV of the edge, that vertical distance falls to about 3.90 eV. The other spin's edge lies about 3.14 eV higher.", "The gap of these bands, 1.21 eV, is well under HSE06's, 2.31, so their edges may be other states than the real ones, or have other shapes.", "The remaining notes are on the crystal's structure and ground state.", "The crystal's relaxation began in space group P-3m1 with 14 atoms in the primitive cell, and didn't keep that symmetry.", "The magnetic order is undecided, since the lowest states are too close to rank with confidence.", "The gap depends on the order: in r²SCAN and on the same k-points, another state, with opposed spins and no net moment, has a gap that is 0.09 eV wider."], "on_the_method": {"known_error": "We have no test on magnets or on bands as narrow as its electrons', whose masses depend strongly on the functional, and whose real carriers often hop as small polarons."}}, "run_times": {"this_property": ["r²SCAN single point with band energies, 6 runs (14 atoms, 180 k-points, spin-polarised): from 12 s (bands at 1 k-point) to 44 s (bands at 320 k-points) on 16 vCPUs, summing to 2.8 min.", "BoltzTraP2, band interpolation and Boltzmann transport (14 atoms, 13 bands, 602 irreducible k-points): 12 s on 4 vCPUs (AMD EPYC).", "Together these used 46 vCPU-minutes."]}}